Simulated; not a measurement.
{"formula": "MnScInS3", "space_group": "Pnma", "property": "band gap", "method": {"name": "HSE06, without phonons or spin–orbit coupling", "program": "dft", "known_error": "In our tests on eight chalcogenides of divalent manganese, HSE06 missed the measured gap by 0.3 eV on average, and was about 1 eV too narrow in the one oxide."}, "notes": ["Whether the gap is direct is judged in the zone of the magnetic cell, which is twice as large as the crystal's primitive cell and folds its bands.", "HSE06 with spin–orbit coupling isn't set up here for magnets.", "Spin–orbit coupling, which is left out, may change this gap.", "The remaining notes are on the crystal's structure and ground state.", "r²SCAN can choose the wrong magnetic order, or give one to a crystal that really has none."], "structure": {"cell": {"a": 8.94, "b": 3.739, "c": 15.248}, "sites": [["Mn", "4c", 0.2303, 0.25, 0.1369], ["Sc", "4c", 0.3436, 0.25, 0.4387], ["In", "4c", -0.0031, 0.25, 0.6644], ["S", "4c", 0.2067, 0.25, 0.2927], ["S", "4c", 0.3259, 0.25, 0.9894], ["S", "4c", 0.4569, 0.25, 0.6017]], "relaxed_in": "r²SCAN", "starting_structure": "a calculated one from the Open Quantum Materials Database"}, "values": {"band_gap_eV": 1.45, "gap_type": "indirect, but nearly direct", "least_direct_gap_eV": 1.47, "band_gap_with_spin_orbit_eV": null}, "ground_state": {"method": "r²SCAN", "program": "dft", "energy_above_hull_meV_per_atom": 79, "band_gap_eV": 1.01, "magnetic_order": "antiferromagnetic"}, "run_times": {"this_property": ["HSE06 single point with band energies (48 atoms, 6 k-points, bands at 9 k-points, spin-polarised): 4.1 min on 32 vCPUs (Intel Xeon).", "PBEsol+U single point (48 atoms, 4 k-points, spin-polarised): 27 s on 4 vCPUs (Intel Xeon).", "HSE06 single point (48 atoms, 6 k-points, spin-polarised): 56 s on 32 vCPUs (Intel Xeon).", "Together these used 2.7 vCPU-hours."]}}